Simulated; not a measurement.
{"formula": "MgIn5Sn2", "space_group": "Pbam", "property": "Bader charges", "method": {"name": "r²SCAN, with Bader's analysis of the density", "program": "our DFT code", "known_error": "In our tests on over 100 crystals, our DFT code's and VASP's mean charges of an element differed by 0.01 e in the median, and by about 0.3 e at most, in perchlorates, where our DFT code's match a calculation with all the electrons."}, "notes": ["Sites are numbered by element in the order of the structure's list, and are given only where an element's atoms differ by 0.05 e or more.", "A Bader charge is not an oxidation state: in a salt it's usually smaller, and in an alloy it also counts how the atoms share the space.", "Our own script averages the atoms' charges, and gives any maximum of the density on a bond between two like atoms of a non-metal or metalloid to those atoms.", "Electrons between the atoms, as in an electride, count as an atom's unless the density has a maximum there.", "The values leave out spin–orbit coupling.", "The remaining notes are on the crystal's structure and ground state.", "r²SCAN puts grey tin, the reference for Sn, about 0.1 eV per atom too far below white tin, the metal (against the real difference in Mehl et al., arXiv:2010.07168). So a metal's formation energy can be about 0.1 eV too high for each Sn atom, as our fit to measured intermetallics also finds, with a wide scatter. That changes its energy above the hull only where elemental Sn is a competing phase."], "structure": {"cell": {"a": 6.792, "b": 13.741, "c": 4.396}, "sites": [["Mg", "2a", 0, 0, 0], ["In", "2c", 0, 0.5, 0], ["In", "4g", 0.0125, 0.2452, 0], ["In", "4h", 0.2391, 0.624, 0.5], ["Sn", "4h", 0.2381, 0.8779, 0.5]], "relaxed_in": "r²SCAN", "starting_structure": "a calculated one from the Alexandria database"}, "values": {"mean_charges_e": {"Mg": 1.42, "In": -0.08, "Sn": -0.5}, "charges_of_unlike_sites_e": {"In1": -0.07, "In2": -0.01, "In3": -0.16}, "mean_basin_volumes_Å3": {"Mg": 8.9, "In": 26.6, "Sn": 31.5}}, "ground_state": {"method": "r²SCAN", "program": "our DFT code", "energy_above_hull_meV_per_atom": 88, "magnetic_order": "none"}, "notes_on_the_results": {"notes": ["The remaining notes are on the crystal's structure and ground state.", "Started from a learned potential's guess instead, DFT relaxes the crystal into another form, with space group Pbam and 25.76 Å³ per atom, which is 3 meV per atom lower."]}, "run_times": {"this_property": ["Our DFT code, r²SCAN single point with Bader charges (16 atoms, 216 k-points): 17 s on 16 vCPUs (Intel Xeon)."]}}